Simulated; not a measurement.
{"material": "amorphous Si₅₉N₃₆C₅ at 2.618 g/cm³", "nominal_atomic_percent": {"C": 5.0, "N": 36.0, "Si": 59.0}, "how_its_cells_were_made": "Learned potentials (NEPs) cooled 6 melts of about 100 atoms (starting temperature 3400 to 4100 K) at 7.4 to 35 K/ps, at the stated density. Of several coolings of each, the amorphous one of lowest energy was annealed by the learned potential PET-MAD. The amorphous ones were 3 from NEP89 and 3 from the NEP fitted to PBEsol. VASP, in r²SCAN+rVV10 without spin, then relaxed each glass's atoms at 0 K. Springs hindered gas molecules from forming while it was hot. The density is an input. So fast a quench leaves far more dangling bonds than a real film has, and the composition may really crystallise or unmix.", "cells": 6, "density": {"method": "It's an input.", "g_per_cm3": 2.62}, "pressure": {"method": "The static pressure at that density, in r²SCAN+rVV10 by our DFT code.", "known_error": "It was within 1.5 GPa of VASP's in 19 films. It depends on the quench, and isn't a prediction of a deposited film's stress.", "gpa": -3.8}, "thermal_conductivity": {"method": "Calculated by the harmonic theory of Allen and Feldman, in r²SCAN+rVV10 without spin, by our plane-wave PAW DFT code. That relaxed each cell's atoms again at its volume, to 0.003 eV/Å, and found its force constants by perturbation theory, at 500 eV and the k-point (¼, ¼, ¼). They were interpolated to 4×4×4 wavevectors, with the long-ranged forces of the Born charges. Those forces are left out in cells 1, 3, 5 and 6, where the filled and empty levels at that k-point, which may be a defect's, lie within 0.5 eV, and the levels there are smeared by 0.05 eV. A mode's diffusivity sums its couplings to the others by the heat flux, and we gave that sum's delta function a Gaussian's standard deviation of 1.4 to 1.5 meV, which is four spacings of the lower half of the modes. The modes have Bose–Einstein statistics, and the structure is frozen at every temperature. Anharmonicity, the long free paths of sound waves, any electrons' heat and a film's interfaces are left out.", "known_error": "It failed its check, and can read far too low. For 17 films of silicon nitride, silicon and carbon at room temperature, it gave a median 0.7 of the measured value, and 0.4 to 1.0 for eight in ten. It told them apart no better than one constant does. Hydrogenated silicon came out at a third of the measured value, and a bulk diamond-like carbon at under a tenth. Three carbon films read 0.8 to 1.5 at room temperature, and 0.4 to 0.9 at 100 K.", "numerical_tests": "In tests on ten networks' cells, more k-points moved the value at 300 K by 1% or less, and the Born charges' forces by up to 3%. Twice the atoms raised silicon's by 11%. VASP's force constants, with our own sum, agreed within about 1% in one cell.", "cautions": ["Some of these results are doubtful; see the notes after them."], "at_300_k_w_per_m_k": 0.969, "its_standard_error_over_the_cells": 0.02, "by_cell_at_300_k_w_per_m_k": {"1": 0.895, "2": 1.01, "3": 0.972, "4": 0.987, "5": 0.973, "6": 0.981}, "thermal_diffusivity_at_300_k_mm2_per_s": 0.512, "by_temperature_w_per_m_k": {"100 K": 0.443, "150 K": 0.66, "200 K": 0.805, "250 K": 0.902, "300 K": 0.969, "400 K": 1.05, "500 K": 1.1, "600 K": 1.12}, "notes_on_the_results": {"cautions": ["In every cell, halving or doubling the Gaussian changes the value at 100 K by 10 to 20%."]}}, "minimum_thermal_conductivity": {"method": "Cahill and Pohl's formula, for comparison, with the speeds of sound from Voigt's averages of VASP's r²SCAN+rVV10 elastic constants. For those a learned potential proposed how the ions follow a strain.", "known_error": "For 17 films, the value at 300 K was a median 0.75 of the measured one, and 0.55 to 1.5 for eight in ten. It told them apart no better than one constant does.", "longitudinal_and_transverse_speeds_km_per_s": [8.76, 5.18], "at_300_k_w_per_m_k": 1.4, "at_high_temperature_w_per_m_k": 1.8}, "thermodynamics": {"method": "Our harmonic sums over the same r²SCAN+rVV10 modes of our DFT code, at constant volume.", "known_error": "They weren't checked against measurements. They leave out anharmonicity, expansion, the glass transition and the configurational entropy.", "heat_capacity_j_per_g_k": {"100 K": 0.211, "150 K": 0.376, "200 K": 0.518, "250 K": 0.632, "300 K": 0.723, "400 K": 0.851, "500 K": 0.929, "600 K": 0.98}, "vibrational_entropy_at_300_k_j_per_k_and_mole_of_atoms": 13.3, "zero_point_energy_mev_per_atom": 91.5}, "vibrations": {"method": "Our sums over the same harmonic r²SCAN+rVV10 modes and Allen–Feldman diffusivities of our DFT code, with the cells pooled. A participation ratio is 1 where all atoms share a mode's energy equally.", "known_error": "They weren't checked against measurements. In four cells of various glasses, VASP's wavenumbers agreed within about 5 cm⁻¹ (root mean square). So small a cell describes the lowest band poorly, and overstates a localised mode's participation ratio.", "columns": ["per cent of the modes", "their mean diffusivity in mm²/s", "per cent of the conductivity at 300 K", "their mean participation ratio at Γ", "per cent of the infrared intensity at Γ, by the Born charges of cells 2 and 4"], "by_wavenumber_per_cm": {"0 to 100": [1.8, 2.071, 10.9, 0.15, 0.2], "100 to 200": [11.5, 0.798, 26.5, 0.39, 0.6], "200 to 300": [14.8, 0.654, 26.0, 0.49, 1.4], "300 to 400": [16.1, 0.504, 19.6, 0.47, 3.3], "400 to 500": [14.2, 0.327, 9.8, 0.41, 6.5], "500 to 600": [9.7, 0.231, 4.0, 0.32, 4.8], "600 to 700": [7.0, 0.122, 1.3, 0.21, 8.4], "700 to 800": [6.9, 0.071, 0.5, 0.11, 26.0], "800 to 900": [9.3, 0.107, 0.9, 0.15, 27.9], "900 to 1000": [6.5, 0.112, 0.5, 0.12, 16.6], "1000 to 1100": [2.0, 0.034, 0.0, 0.06, 3.2], "1100 to 1200": [0.2, 0.002, 0.0, 0.02, 0.0], "1200 to 1300": [0.1, 0.004, 0.0, 0.02, 0.9], "1400 to 1500": [0.1, 0.001, 0.0, 0.02, 0.4]}}, "run_times": ["r²SCAN+rVV10 relaxation, perturbation theory and Allen–Feldman sums in our DFT code, 4 runs (100 atoms): 461 to 598 s each on 16 vCPUs (AMD EPYC).", "r²SCAN+rVV10 relaxation, perturbation theory with a field and Allen–Feldman sums in our DFT code, 2 runs (100 atoms): 681 to 713 s each on 16 vCPUs (AMD EPYC)."]}